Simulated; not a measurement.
{"formula": "ZnSb2O6", "space_group": "P4_2/mnm", "property": "point defect", "of": {"defect": "N on O's site", "site": ["O", "4f", 0.3111, 0.3111, 0]}, "method": {"name": "HSE06 supercell at one k-point, with the atoms held where r²SCAN left them after a search in PBEsol, and corrected for its size", "program": "VASP 6.6.1, with our DFT code for the band gap and the permittivities, and pydefect 0.10.1 for the correction"}, "notes": ["Only the nearest neighbours are listed, so longer bonds may be left out.", "The remaining notes are on the crystal's structure and ground state.", "The gap of an oxide of Zn, Cd, In or tetravalent Sn in r²SCAN is often half the real one."], "caution": "Some of these results are doubtful; see the notes after them.", "values": {"host_band_gap_eV": 2.77, "stable_charges": null, "transition_levels": [{"charges": "+3/+2", "above_valence_band_eV": 0.35, "below_conduction_band_eV": 2.41}, {"charges": "+2/0", "above_valence_band_eV": null, "below_conduction_band_eV": null}, {"charges": "0/-1", "above_valence_band_eV": 2.4, "below_conduction_band_eV": 0.37}]}, "structure": {"cell": {"a": 4.682, "c": 9.294}, "sites": [["Zn", "2a", 0, 0, 0], ["Sb", "4e", 0, 0, 0.3322], ["O", "4f", 0.3111, 0.3111, 0], ["O", "8j", 0.3007, 0.3007, 0.3267]], "relaxed_in": "r²SCAN", "starting_structure": "a measured one from the Crystallography Open Database"}, "ground_state": {"method": "r²SCAN", "program": "our DFT code", "energy_above_hull_meV_per_atom": 0, "magnetic_order": "none"}, "notes_on_the_results": {"notes": ["Charges from +3 to −1 were calculated, in a supercell of 90 atoms whose images lie 10.4 Å apart. There, at one mean-value k-point, away from Γ, VASP relaxed 18 defect structures with PBEsol, and then, with r²SCAN, the best at each charge that the defect held. A relaxation stops, often at its first step in the second functional, once it is predicted to gain under 4 meV more in the first or 8 meV in the second, and that gain is counted. One that runs out of steps may have up to 50 meV left. The size correction (after Kumagai and Oba) uses a static permittivity of 10.0 to 12.6 by axis. Of two sites it is on the one that is lowest at a charge of −1, by 0.03 eV in PBEsol. Its other charges were started only there, and on another site its levels may differ.", "VASP then ran HSE06 on five of the defect's structures and on the perfect cell, with the atoms held. Those are the states that were stable in r²SCAN or might become so, and the hybrid hasn't tested any other charge. The valence-band top is the perfect cell's highest level, moved by r²SCAN's step from its k-point to the true top, and the gap of 2.8 eV is HSE06's by our DFT code. These values leave out spin–orbit coupling, which hardly changes the ground state's gap.", "The study in r²SCAN has these doubts. The closed shell at a charge of +1 came out unstable beside a stable open one, from whose structure it wasn't started. So a lower form or spin of it may have been missed, and its energy and levels aren't settled. The hybrid ran only on its structures, so a level beside a charge of +1 isn't settled here either.", "As the Fermi level rises through the gap, the defect's charge seems to go from +3 to +2, then 0, then −1. (+3/+2) lies 0.35 eV above the valence-band top and 2.41 eV below the conduction-band bottom. (+2/0) isn't settled, and came out 0.45 eV above the valence-band top and 2.31 eV below the conduction-band bottom. It takes more than one electron at once (negative U), and there the charge +1 lies 1.02 eV higher. (0/−1) lies 2.40 eV above the valence-band top and 0.37 eV below the conduction-band bottom.", "Counting from the valence-band top, the study from r²SCAN's energies, in the same gap, has (+3/0) at 0.35 eV; (0/−1) at 2.47 eV. Not all of that study's levels are settled.", "At a charge of −1, it has 1 Zn at 1.94 Å and 2 Sb at 1.97 Å, where O had 2 Sb at 2.00 Å and 1 Zn at 2.06 Å. At a charge of 0, with one unpaired electron and 85% of the atoms' spin on one N, it has 1 Zn at 2.00 Å and 2 Sb at 2.07 Å, where O had 2 Sb at 2.00 Å and 1 Zn at 2.06 Å. At a charge of +2, with one unpaired electron and 85% of the atoms' spin on one O and one N, it has 1 O at 1.26 Å and 2 Sb at 2.04 Å, where O had 2 Sb at 2.00 Å and 1 Zn at 2.06 Å (of which 1 Zn is now 4.20 Å away), and lies 1.9 Å off the site, and one O atom has moved 0.8 Å off its site. At a charge of +3, it has 1 O at 1.19 Å and 2 Sb at 2.10 Å, where O had 2 Sb at 2.00 Å and 1 Zn at 2.06 Å (of which 1 Zn is now 3.96 Å away), and lies 1.7 Å off the site.", "HSE06 often makes so wide a gap too narrow, by a few tenths of an eV or, in the widest, by over 2 eV, so levels may lie further from one edge or both than is given, and one just inside the true gap may be missed."], "on_the_method": {"known_error": "Only two deep acceptors' levels were checked, which were 0.06 and 0.13 eV deeper than measured."}}, "run_times": {"this_property": ["Our DFT code, r²SCAN single point (18 atoms, 75 k-points): 7 s on 4 vCPUs (Intel Xeon 6975P-C).", "Our DFT code, HSE06 single point with band energies (18 atoms, 75 k-points, bands at 2 k-points): 68 s on 16 vCPUs (AMD EPYC).", "Our DFT code, r²SCAN single point with band energies (18 atoms, 108 k-points, bands at 4 k-points): 11 s on 4 vCPUs (Intel Xeon Platinum 8488C).", "Our DFT code, r²SCAN DFPT Γ-point phonons, permittivity and Born charges with their ground state (18 atoms, 64 k-points, further k-points of its own for the field's response): 2.4 min on 4 vCPUs (AMD EPYC).", "pydefect, finite-size charge corrections, 24 runs: 2 to 3 s each on 4 vCPUs, summing to 50 s.", "Its runs, timed or not, include those on the perfect crystal, and the semilocal search for the defect's structures."]}}